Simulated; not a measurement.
{"title": "Solution and diffusion of Cl in amorphous Ir₄₅Ta₅₅", "host": "amorphous Ir₄₅Ta₅₅", "guest": "Cl", "method": "Plane-wave PAW DFT in VASP 6.6.1, as means over periodic cells of 100 to 120 atoms that learned potentials quenched. The learned potential PET-MAD-S 1.6 mapped the guest's sites and hops. r²SCAN chose among them, and relaxed the lowest site and the highest saddle. PBEsol and RPBE are single points on those structures, scaled to their own volumes of the host, and may themselves prefer others. The searches, relaxations and vibrations used 400 eV, the k-point (¼, ¼, ¼), Gaussian smearing of 0.15 eV and, for most elements, cheaper PAW files. The final single points used 500 eV, a shifted 2×2×2 mesh and smearing of 0.1 eV, extrapolated to none, with the files Cl_h, Ta_pv, Ir. Atoms were moved without spin. r²SCAN's final run was repeated from starting moments for the glass alone, and for another structure if that or a rough test of its own gained over 0.01 eV. The lower counts, and the other methods have no spin. r²SCAN favours moments, so a few μB in a cell needn't mean that the real glass is magnetic. The potential's own forces on the glass alone were subtracted from it, and we added weak springs against the glass's rearrangements, which it puts too low. Sites and tops were ranked by DFT's single points, less the potential's estimate of their further relaxation, and it also chose the steps of DFT's relaxations. The highest saddle was converged on DFT's forces, has a negative curvature along its mode, and was relaxed to both sides. The energies of the other sites and tops are r²SCAN's single points at structures that the potential relaxed, and so are too high, and can lie over the converged saddle. The chain's neighbours and jumps are all the potential's, and its sample of places is spread evenly over the potential's ranking.", "lab_check": "This sort of case hasn't been checked against measurements. For H in metallic glasses, the same calculation mostly gave barriers that were too high, by 30 to 80%, and too low a D.", "known_errors": "Six cells with H, O or F were repeated in r²SCAN in four ways: on a 3×3×3 mesh, at 600 eV with more exact PAW files, relaxed on the final settings, and in a second program (our DFT code). The activation energy of diffusion moved by at most 0.08 eV or 6%, and the solution energy by at most 0.03 eV or 14% for H, and 0.11 eV or 3% for O and F. The search can err by more. A harder map, from another seed, changed neither energy in three cells with H. In six with O or F it left the solution energy alone, and changed the activation energy by −7 to +3%, or once by −13% through a fall of the glass's own. In three with Cl it moved the solution energy by −0.9 to +0.2 eV (up to 70%), and the activation energy by −8 to +39%. Relaxing four more sites in DFT gave a lower total energy in 2 of 12 cells with O or F, by 8 and 24% of the activation energy, perhaps through falls of the glass's own. No other guest had these tests. They came before a further search, with the guest in each host atom's place, which a cell names if it had it. Between the cells of one glass, the activation energy of diffusion has a standard deviation of about 15%. The solution energy's is 0.06 eV for H in alloys and 0.2 eV in nitrides and carbides (of a typical 0.4 eV), 0.2 to 0.3 eV for N, O and F (about 10%), 0.3 to 0.4 eV for B, C and Cl (35 to 50%), and 0.2, 0.45 and 0.7 eV for He, S and Ar (about 20%). Br's is 0.7 eV, as large as its typical value. A smaller difference between two hosts may be chance.", "the_host": {"cells": "3 periodic cells with no surface, chosen from four or five for a low energy and no strong Bragg peak, though so small a cell can be partly ordered or demixed. Learned potentials quenched them from the melt (NEP89, under 1 GPa, at about 40 and 100 K/ps; PET-MAD-S 1.6 at about 70 K/ps). The learned PET-MAD-S 1.6 annealed each briefly and kept whichever of 630 or more local disturbances, swaps of unlike atoms among them, lowered it, and r²SCAN relaxed it to about zero stress, in our DFT code, which also gave its density and modulus. Such a glass can still settle further, and a deposited film can be more porous, less pure or crystalline.", "atoms_in_a_cell": {"Ir": 45, "Ta": 55}, "density_g_cm3": 18.39, "rough_bulk_modulus_GPa": 260.0}, "definitions": "The guest is one added, neutral atom in a cell of fixed size. No atom is taken out, so a slow reaction with the film could end lower. Its solution energy is that of the lowest site found, over the glass and one atom's share of Cl₂ gas, in the same method. The activation energy of permeation is that of the highest saddle on the lowest chain of hops found that repeats without end, in whichever direction is easiest, from the same zero, and can be negative. That of diffusion is the difference of the two. Both are for a dilute guest that has found the lowest site, with no pores, surfaces or other guests, and none of the three includes vibrations. A chain restores the glass once in each period, so any easier way that leaves it changed, as by trading places with its atoms, is missed. Sites at which the potential shows that the glass has had a fall of its own aren't used. Where DFT still finds that the glass's moves at the site or the saddle lower it without the guest, that energy counts from the lower glass. The guest's own damage can hide such a fall, and none is taken out of the total energies of the chain and the other places. Vibrations are the guest's own, harmonic, with the host held, and at the saddle the two highest count. All three can be real there, since the unstable mode also moves the host. A zero-point term is to be added to its energy. D can be off by several orders of magnitude, and by most when cold. It's the chain's mean squared jump times the quantum harmonic rate from the lowest site over the highest saddle, with no tunnelling, no other sites filled and no other saddles. Its mean over the cells is geometric. A partial volume comes from the rise in pressure and the host's rough bulk modulus, and so does the estimated change at a relaxed volume, which isn't included in any value. Neighbours are at most 15% farther than the nearest atom, or 28% once each distance is divided by the sum of the two covalent radii. atoms_near gives the x, y and z from the guest, in Å, of the atoms within 3.4 Å. Charges are Bader's.", "means_over_the_cells": {"solution_energy_eV": {"PBEsol": 0.56, "RPBE": 1.17}, "activation_energy_of_permeation_eV": {"r²SCAN": 3.46, "PBEsol": 3.06, "RPBE": 3.67}, "activation_energy_of_diffusion_eV": {"r²SCAN": 2.73, "PBEsol": 2.5, "RPBE": 2.5}, "zero-point_terms_eV": {"r²SCAN": {"solution_energy": 0.03, "activation_energy_of_permeation": 0.03, "activation_energy_of_diffusion": 0.0}}, "log10_of_D_in_m²_per_s": {"25 °C": {"r²SCAN": -53.1, "PBEsol": -49.2, "RPBE": -49.2, "spread": 3.9}, "100 °C": {"r²SCAN": -43.8, "PBEsol": -40.7, "RPBE": -40.7, "spread": 3.1}, "400 °C": {"r²SCAN": -27.4, "PBEsol": -25.6, "RPBE": -25.6, "spread": 1.7}}, "log10_of_the_ideal_gas's_pressure_in_bar_that_half_fills_the_lowest_site": {"25 °C": {"r²SCAN": 35.0, "PBEsol": 29.3, "RPBE": 50.0, "spread": 20.7}, "100 °C": {"r²SCAN": 29.9, "PBEsol": 25.3, "RPBE": 41.9, "spread": 16.6}, "400 °C": {"r²SCAN": 20.7, "PBEsol": 18.2, "RPBE": 27.3, "spread": 9.2}}}, "methods_agree_on_the_sign_of": {"solution_energy": true, "activation_energy_of_permeation": true}, "methods'_spread_as_a_%_of_the_activation_energy_of_diffusion": 8, "by_cell": {"cell 1": {"search": "On the potential, 220 starts, 100 shakes of the lower sites and 195 rough paths gave sites at 102 places over 1 Å apart, and 46 saddles. No saddles were found to join 6 of the paths that were refined, which count by their highest points. In its further search for the lowest site, 500 starts had the guest in a host atom's place, and that atom in a hole beside it.", "solution_energy_eV": {"PBEsol": 0.25, "RPBE": 0.95}, "activation_energy_of_permeation_eV": {"r²SCAN": 3.86, "PBEsol": 3.58, "RPBE": 4.07}, "activation_energy_of_diffusion_eV": {"r²SCAN": 3.42, "PBEsol": 3.32, "RPBE": 3.12}, "r²SCAN": {"lowest_site": {"neighbours_Å": "Ta 2.41, Ta 2.42, Ta 2.49, Ta 2.52, Ta 2.52, Ta 2.69", "charge_e": -0.99, "cell's_moment_μB": {"with_the_guest": 0.0, "glass_alone": 0.0}, "wavenumbers_per_cm": "242, 314, 327", "partial_volume_Å³": 14.7, "estimated_change_at_a_relaxed_volume_eV": -0.17, "host's_largest_move_Å": "Ir 3.29", "without_the_guest": "the glass relaxes to another state, at -0.17 eV on the searches' settings", "atoms_near": "Ta -0.14 1.05 -2.17; Ta -2.17 -0.88 -0.61; Ta 2.45 -0.24 -0.37; Ta -0.46 2.34 0.81; Ta -0.52 -1.30 2.09; Ta 0.58 -2.37 -1.14; Ir 1.83 1.20 2.12; Ir 2.13 -1.55 1.90; Ir 2.03 2.66 -0.36"}, "highest_saddle": {"neighbours_Å": "Ta 2.33, Ta 2.36, Ta 2.38, Ta 2.46, Ir 2.51", "charge_e": -0.89, "cell's_moment_μB": {"with_the_guest": 0.0, "glass_alone": 0.0}, "wavenumbers_per_cm": "82, 357, 404", "partial_volume_Å³": 19.7, "estimated_change_at_a_relaxed_volume_eV": -0.33, "host's_largest_move_Å": "Ta 1.07", "without_the_guest": "the glass relaxes back", "atoms_near": "Ta 0.96 1.64 -1.35; Ta -0.62 -0.88 2.10; Ta -1.17 -1.39 -1.54; Ta 1.22 1.52 1.50; Ir -2.49 0.14 0.28; Ir 2.65 -0.87 0.65; Ir -0.40 0.31 -3.19; Ta -1.83 2.02 2.00"}, "total_energies_over_the_lowest_site's_on_the_searches'_settings_eV": {"an_even_sample_of_the_places": [["1 Ir, 5 Ta", 1.68], ["2 Ir, 4 Ta", 2.58], ["1 Ir, 3 Ta", 2.69], ["1 Ir, 5 Ta", 2.5], ["3 Ir, 3 Ta", 3.09], ["2 Ir, 3 Ta", 3.47], ["2 Ir, 3 Ta", 3.63], ["6 Ta", 4.09], ["2 Ir, 3 Ta", 4.28], ["3 Ir, 3 Ta", 4.71]], "one_period_of_the_chain": [{"from": "1 Ir, 5 Ta", "site_eV": 2.13, "jump_Å": 2.0, "through": "1 Ir, 4 Ta", "converged_saddle_eV": 3.42}, {"from": "1 Ir, 4 Ta", "site_eV": 2.27, "jump_Å": 0.8, "saddle": "none on the potential"}, {"from": "1 Ir, 4 Ta", "site_eV": 2.45, "jump_Å": 0.8, "through": "1 Ir, 5 Ta", "top_eV": 2.66}, {"from": "2 Ir, 4 Ta", "site_eV": 2.49, "jump_Å": 1.1, "through": "1 Ir, 4 Ta", "top_eV": 2.58}, {"from": "1 Ir, 4 Ta", "site_eV": 2.66, "jump_Å": 0.6, "saddle": "none on the potential"}, {"from": "1 Ir, 3 Ta", "site_eV": 1.76, "jump_Å": 2.5, "through": "1 Ir, 5 Ta", "top_eV": 2.43}, {"from": "6 Ta", "site_eV": 2.01, "jump_Å": 0.8, "through": "6 Ta", "top_eV": 2.22}, {"from": "5 Ta", "site_eV": 1.84, "jump_Å": 1.8, "through": "1 Ir, 4 Ta", "rough_path's_top_eV": 2.45}, {"from": "1 Ir, 4 Ta", "site_eV": 2.24, "jump_Å": 1.4, "through": "1 Ir, 4 Ta", "top_eV": 3.38}, {"from": "1 Ir, 4 Ta", "site_eV": 3.27, "jump_Å": 2.8, "through": "2 Ir, 3 Ta", "top_eV": 3.62}, {"from": "1 Ir, 4 Ta", "site_eV": 2.3, "jump_Å": 1.6, "through": "1 Ir, 3 Ta", "top_eV": 3.4}, {"from": "4 Ta", "site_eV": 3.49, "jump_Å": 1.0, "through": "2 Ir, 4 Ta", "top_eV": 3.24}, {"from": "2 Ir, 5 Ta", "site_eV": 2.94, "jump_Å": 1.2, "through": "2 Ir, 6 Ta", "top_eV": 3.06}, {"from": "1 Ir, 4 Ta", "site_eV": 2.55, "jump_Å": 0.9, "through": "1 Ir, 4 Ta", "top_eV": 2.57}, {"from": "6 Ta", "site_eV": 2.06, "jump_Å": 2.0, "through": "1 Ir, 4 Ta", "top_eV": 3.07}, {"from": "2 Ir, 4 Ta", "site_eV": 2.51, "jump_Å": 1.6, "through": "4 Ta", "top_eV": 3.25}, {"from": "2 Ir, 4 Ta", "site_eV": 2.96, "jump_Å": 0.5, "through": "1 Ir, 4 Ta", "top_eV": 3.17}, {"from": "1 Ir, 4 Ta", "site_eV": 3.19, "jump_Å": 1.7, "through": "1 Ir, 4 Ta", "top_eV": 3.44}, {"from": "3 Ir, 3 Ta", "site_eV": 3.09, "jump_Å": 1.3, "through": "3 Ir, 4 Ta", "top_eV": 3.23}, {"from": "3 Ir, 4 Ta", "site_eV": 3.16, "jump_Å": 1.0, "through": "3 Ir, 4 Ta", "top_eV": 3.34}, {"from": "2 Ir, 3 Ta", "site_eV": 3.31, "jump_Å": 3.0, "through": "1 Ir, 4 Ta", "rough_path's_top_eV": 3.74}, {"from": "6 Ta", "site_eV": 1.48, "jump_Å": 2.3, "through": "1 Ir, 3 Ta", "top_eV": 3.46}, {"from": "1 Ir, 5 Ta", "site_eV": 2.53, "jump_Å": 2.5, "through": "1 Ir, 3 Ta", "converged_saddle_eV": 3.36}, {"from": "1 Ir, 5 Ta", "site_eV": 1.43, "jump_Å": 2.8, "through": "2 Ir, 3 Ta", "top_eV": 3.16}, {"from": "1 Ir, 3 Ta", "site_eV": 1.89, "jump_Å": 3.0, "through": "1 Ir, 4 Ta", "top_eV": 3.26}, {"from": "2 Ir, 4 Ta", "site_eV": 2.58, "jump_Å": 0.8, "saddle": "none on the potential"}, {"from": "1 Ir, 5 Ta", "site_eV": 3.25, "jump_Å": 3.1, "through": "1 Ir, 3 Ta", "top_eV": 3.63}]}}}, "cell 2": {"search": "On the potential, 220 starts, 100 shakes of the lower sites and 505 rough paths gave sites at 109 places over 1 Å apart, and 80 saddles. No saddles were found to join 19 of the paths that were refined, which count by their highest points. In its further search for the lowest site, 500 starts had the guest in a host atom's place, and that atom in a hole beside it.", "solution_energy_eV": {"PBEsol": 0.69, "RPBE": 1.24}, "activation_energy_of_permeation_eV": {"r²SCAN": 3.55, "PBEsol": 3.04, "RPBE": 3.75}, "activation_energy_of_diffusion_eV": {"r²SCAN": 2.73, "PBEsol": 2.34, "RPBE": 2.51}, "r²SCAN": {"lowest_site": {"neighbours_Å": "Ta 2.41, Ta 2.43, Ta 2.44, Ta 2.55, Ta 2.67", "charge_e": -0.87, "cell's_moment_μB": {"with_the_guest": 0.0, "glass_alone": 0.0}, "wavenumbers_per_cm": "223, 293, 360", "partial_volume_Å³": 18.8, "estimated_change_at_a_relaxed_volume_eV": -0.28, "host's_largest_move_Å": "Ir 2.44", "without_the_guest": "the glass relaxes to another state, at +0.27 eV on the searches' settings", "atoms_near": "Ta -1.81 -1.25 0.98; Ta 2.38 0.44 -0.16; Ta -0.20 1.30 2.05; Ta -1.46 0.78 -1.94; Ta 0.94 -2.24 1.12; Ir 1.60 -1.92 -1.48; Ir -2.56 1.61 0.22; Ir 0.81 0.23 -2.93; Ir 2.18 -0.50 2.47"}, "highest_saddle": {"neighbours_Å": "Ir 2.27, Ta 2.31, Ta 2.34, Ta 2.40, Ta 2.49, Ta 2.90", "charge_e": -1.02, "cell's_moment_μB": {"with_the_guest": 0.0, "glass_alone": 0.0}, "wavenumbers_per_cm": "236, 365, 420", "partial_volume_Å³": 17.0, "estimated_change_at_a_relaxed_volume_eV": -0.24, "host's_largest_move_Å": "Ta 0.69", "without_the_guest": "the glass relaxes back", "atoms_near": "Ir 0.12 -2.27 -0.10; Ta 1.37 0.70 1.72; Ta 0.28 0.36 -2.30; Ta -1.05 2.13 0.33; Ta -2.21 -0.54 1.00; Ta 2.68 -0.71 -0.84; Ir -1.81 -1.51 -1.82"}, "total_energies_over_the_lowest_site's_on_the_searches'_settings_eV": {"an_even_sample_of_the_places": [["1 Ir, 4 Ta", 0.95], ["1 Ir, 5 Ta", 1.71], ["3 Ir, 4 Ta", 1.87], ["1 Ir, 4 Ta", 2.11], ["1 Ir, 4 Ta", 2.53], ["1 Ir, 5 Ta", 2.68], ["2 Ir, 5 Ta", 2.59], ["4 Ir, 3 Ta", 2.77], ["3 Ir, 3 Ta", 3.14], ["2 Ir, 2 Ta", 3.59]], "one_period_of_the_chain": [{"from": "1 Ir, 5 Ta", "site_eV": 2.86, "jump_Å": 1.7, "through": "1 Ir, 4 Ta", "converged_saddle_eV": 2.54}, {"from": "1 Ir, 4 Ta", "site_eV": 2.53, "jump_Å": 1.3, "through": "1 Ir, 4 Ta", "top_eV": 2.67}, {"from": "1 Ir, 5 Ta", "site_eV": 2.18, "jump_Å": 0.9, "through": "1 Ir, 4 Ta", "top_eV": 2.36}, {"from": "1 Ir, 4 Ta", "site_eV": 2.21, "jump_Å": 2.2, "through": "1 Ir, 3 Ta", "top_eV": 2.54}, {"from": "1 Ir, 4 Ta", "site_eV": 1.81, "jump_Å": 2.3, "through": "1 Ir, 3 Ta", "top_eV": 2.25}, {"from": "2 Ir, 4 Ta", "site_eV": 1.7, "jump_Å": 0.0, "saddle": "none on the potential"}, {"from": "2 Ir, 4 Ta", "site_eV": 1.69, "jump_Å": 1.6, "through": "1 Ir, 3 Ta", "top_eV": 1.97}, {"from": "1 Ir, 5 Ta", "site_eV": 1.45, "jump_Å": 2.4, "through": "2 Ir, 4 Ta", "top_eV": 2.31}, {"from": "1 Ir, 4 Ta", "site_eV": 2.03, "jump_Å": 1.4, "saddle": "none on the potential"}, {"from": "2 Ir, 5 Ta", "site_eV": 1.61, "jump_Å": 1.5, "through": "2 Ir, 3 Ta", "top_eV": 2.7}, {"from": "2 Ir, 4 Ta", "site_eV": 2.64, "jump_Å": 2.1, "through": "1 Ir, 4 Ta", "top_eV": 2.88}, {"from": "5 Ta", "site_eV": 1.78, "jump_Å": 1.3, "saddle": "none on the potential"}]}}}, "cell 3": {"search": "On the potential, 220 starts, 100 shakes of the lower sites and 678 rough paths gave sites at 118 places over 1 Å apart, and 91 saddles. No saddles were found to join 27 of the paths that were refined, which count by their highest points. In its further search for the lowest site, 500 starts had the guest in a host atom's place, and that atom in a hole beside it.", "solution_energy_eV": {"PBEsol": 0.74, "RPBE": 1.33}, "activation_energy_of_permeation_eV": {"r²SCAN": 2.97, "PBEsol": 2.57, "RPBE": 3.2}, "activation_energy_of_diffusion_eV": {"r²SCAN": 2.05, "PBEsol": 1.84, "RPBE": 1.87}, "r²SCAN": {"lowest_site": {"neighbours_Å": "Ta 2.47, Ta 2.53, Ta 2.55, Ir 2.65, Ta 2.70", "charge_e": -0.8, "cell's_moment_μB": {"with_the_guest": 0.0, "glass_alone": 0.0}, "wavenumbers_per_cm": "208, 233, 270", "partial_volume_Å³": 17.5, "estimated_change_at_a_relaxed_volume_eV": -0.26, "host's_largest_move_Å": "Ir 2.58", "without_the_guest": "the glass relaxes to another state, at +1.41 eV on the searches' settings", "atoms_near": "Ta -1.98 1.45 0.27; Ta -0.34 -0.94 2.32; Ta -1.61 -1.04 -1.69; Ir 1.80 1.81 0.69; Ta 2.60 -0.34 -0.65; Ir 0.88 -2.00 -1.97; Ta 1.40 -2.77 0.64; Ir -2.60 -1.72 0.84; Ir 2.49 -0.35 2.03; Ta 0.28 3.11 -1.15; Ir -0.50 1.43 -3.01"}, "highest_saddle": {"neighbours_Å": "Ta 2.35, Ir 2.38, Ta 2.38, Ta 2.39, Ir 2.50, Ta 2.91", "charge_e": -0.86, "cell's_moment_μB": {"with_the_guest": 0.0, "glass_alone": 0.0}, "wavenumbers_per_cm": "126, 312, 392", "partial_volume_Å³": 16.6, "estimated_change_at_a_relaxed_volume_eV": -0.24, "host's_largest_move_Å": "Ta 0.51", "without_the_guest": "the glass relaxes back", "atoms_near": "Ta -2.18 0.70 0.52; Ir 0.89 -0.38 -2.17; Ta 0.22 2.13 -1.04; Ta 0.84 -2.21 0.30; Ir 0.46 1.32 2.07; Ta -1.48 -1.63 -1.90; Ta 2.83 0.71 0.89; Ta -1.02 -1.15 2.81; Ir 1.53 -1.35 2.57; Ir -2.23 -2.30 0.84"}, "total_energies_over_the_lowest_site's_on_the_searches'_settings_eV": {"an_even_sample_of_the_places": [["2 Ir, 4 Ta", 0.92], ["1 Ir, 4 Ta", 1.47], ["1 Ir, 5 Ta", 1.71], ["2 Ir, 5 Ta", 1.64], ["1 Ir, 4 Ta", 2.01], ["2 Ir, 4 Ta", 2.28], ["1 Ir, 3 Ta", 2.16], ["2 Ir, 3 Ta", 2.95], ["2 Ir, 3 Ta", 3.24], ["3 Ir, 2 Ta", 3.91]], "one_period_of_the_chain": [{"from": "1 Ir, 4 Ta", "site_eV": 2.24, "jump_Å": 1.5, "through": "2 Ir, 4 Ta", "converged_saddle_eV": 2.04}, {"from": "1 Ir, 4 Ta", "site_eV": 1.9, "jump_Å": 2.5, "through": "1 Ir, 5 Ta", "rough_path's_top_eV": 2.12}, {"from": "2 Ir, 5 Ta", "site_eV": 1.25, "jump_Å": 0.1, "through": "2 Ir, 5 Ta", "top_eV": 1.21}, {"from": "2 Ir, 5 Ta", "site_eV": 1.17, "jump_Å": 1.8, "through": "1 Ir, 5 Ta", "top_eV": 1.19}, {"from": "5 Ta", "site_eV": 1.53, "jump_Å": 0.8, "through": "5 Ta", "top_eV": 1.61}, {"from": "1 Ir, 7 Ta", "site_eV": 1.71, "jump_Å": 0.8, "through": "1 Ir, 6 Ta", "top_eV": 2.11}, {"from": "1 Ir, 5 Ta", "site_eV": 2.02, "jump_Å": 0.2, "through": "1 Ir, 5 Ta", "top_eV": 1.99}, {"from": "2 Ir, 5 Ta", "site_eV": 2.0, "jump_Å": 2.5, "through": "1 Ir, 4 Ta", "top_eV": 1.99}, {"from": "5 Ta", "site_eV": 1.5, "jump_Å": 1.2, "through": "1 Ir, 6 Ta", "top_eV": 1.39}, {"from": "1 Ir, 6 Ta", "site_eV": 0.33, "jump_Å": 0.8, "through": "1 Ir, 6 Ta", "top_eV": 0.46}, {"from": "1 Ir, 4 Ta", "site_eV": 0.43, "jump_Å": 2.5, "through": "1 Ir, 4 Ta", "top_eV": 2.44}, {"from": "6 Ta", "site_eV": 1.3, "jump_Å": 0.1, "through": "6 Ta", "top_eV": 1.24}, {"from": "6 Ta", "site_eV": 1.11, "jump_Å": 0.1, "through": "6 Ta", "rough_path's_top_eV": 1.66}, {"from": "6 Ta", "site_eV": 1.43, "jump_Å": 1.0, "through": "6 Ta", "top_eV": 1.73}, {"from": "6 Ta", "site_eV": 1.72, "jump_Å": 2.2, "through": "4 Ta", "top_eV": 2.3}, {"from": "1 Ir, 5 Ta", "site_eV": 0.7, "jump_Å": 2.1, "saddle": "none on the potential"}]}}}}, "doubts": ["Some of these results are doubtful; see the notes after them."], "notes_on_the_results": {"doubts": ["In cell 1, some or all of the glass's moves at the lowest site lead, without the guest, to a state 0.16 eV lower in r²SCAN. That energy counts from the lower glass, and the values that rest on it are unsure by as much.", "In cell 1, at the lowest site one of the host's Ir atoms has moved 3.3 Å, to another place. The search can miss lower sites of that sort, and the way to this one wasn't calculated.", "In cell 2, at the lowest site one of the host's Ir atoms has moved 2.4 Å, to another place. The search can miss lower sites of that sort, and the way to this one wasn't calculated.", "In cell 3, at the lowest site one of the host's Ir atoms has moved 2.6 Å, to another place. The search can miss lower sites of that sort, and the way to this one wasn't calculated."]}, "run_times": ["r²SCAN relaxation of the glass alone, in VASP, 3 runs (100 atoms): 450 to 619 s each on 16 vCPUs (Intel Xeon).", "a map of the guest's sites and hops on the learned potential PET-MAD-S 1.6, 3 runs (101 atoms): 1,990 to 8,329 s each on 32 vCPUs (AMD EPYC).", "r²SCAN single points, relaxations and vibrations at the guest's sites, in VASP, 6 runs (101 atoms): 605 to 6,319 s each on 32 vCPUs (AMD EPYC, Intel Xeon).", "final r²SCAN single point without spin, in VASP, 12 runs (100 to 101 atoms): 887 to 2,125 s each on 32 vCPUs (AMD EPYC, Intel Xeon).", "final r²SCAN single point with spin, in VASP, 3 runs (100 atoms): 1,900 to 2,514 s each on 32 vCPUs (AMD EPYC, Intel Xeon).", "r²SCAN single points with and without spin, in VASP, 9 runs (100 to 101 atoms): 503 to 987 s each on 16 vCPUs (AMD EPYC, Intel Xeon).", "final PBEsol single point without spin, in VASP, 12 runs (100 to 101 atoms): 411 to 985 s each on 32 vCPUs (AMD EPYC, Intel Xeon).", "final RPBE single point without spin, in VASP, 12 runs (100 to 101 atoms): 382 to 708 s each on 32 vCPUs (AMD EPYC, Intel Xeon).", "r²SCAN relaxation of the glass with its guest taken out, in VASP, 13 runs (100 atoms): 603 to 2,611 s each on 16 vCPUs (AMD EPYC, Intel Xeon).", "r²SCAN single points, saddles and vibrations along the guest's chains of hops, in VASP, 3 runs (101 atoms): 8,414 to 12,564 s each on 32 vCPUs (AMD EPYC, Intel Xeon).", "the guest in the host's atoms' places, on the learned potential PET-MAD-S 1.6, 3 runs (101 atoms): 782 to 1,166 s each on 32 vCPUs (AMD EPYC).", "r²SCAN single points of the guest's gas or crystal, in VASP (2 atoms): 239 s on 16 vCPUs (AMD EPYC).", "PBEsol single points of the guest's gas or crystal, in VASP (2 atoms): 205 s on 16 vCPUs (AMD EPYC).", "RPBE single points of the guest's gas or crystal, in VASP (2 atoms): 205 s on 16 vCPUs (AMD EPYC)."]}